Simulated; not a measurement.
{"formula": "BiB3O6", "space_group": "C2", "property": "Seebeck coefficient against doping and temperature", "of": {"carriers": "holes"}, "method": {"name": "Boltzmann equation at a constant relaxation time, on HSE06's bands with spin–orbit coupling, as our own script fitted them to its levels and r²SCAN's", "program": "The DFT code and BoltzTraP2 26.3.1", "known_error": "In our only tests with gaps over 1 eV in r²SCAN, on three oxides and TiCoSb, whose gaps reach 2.2 eV, it fell short of all 14 measured coefficients, typically by a third."}, "notes": ["BoltzTraP2 interpolated the bands from 336 k-points that symmetry leaves distinct, and misses further points near the edges by about 1 meV.", "Each mass is that of one parabolic band with as many holes and the same conductivity or Seebeck coefficient.", "While one sign of carrier conducts, the coefficient depends on how the relaxation time changes with energy, and not on its length. The second set of values has scattering in proportion to the density of states, which in doped crystals missed measurements by more, nearly always falling short, and sometimes had the wrong sign.", "Doping only moves the Fermi level in the static crystal's bands, which is crude at 10²¹ per cm³. Phonon drag and polarons are left out, and whether the crystal can be so doped or so heated isn't calculated.", "The remaining notes are on the crystal's structure and ground state.", "A real form can lie above another if it is made at high pressure or temperature. DFT can also misrank two forms, as r²SCAN puts rutile above anatase, and hcp Co above bcc.", "With spin–orbit coupling a gap in r²SCAN is usually too narrow, so it needn't be nearer the real one than the gap without."], "caution": "Some of these results are doubtful; see the notes after them.", "values": {"net_doping_per_cm3": [1e+18, 1e+19, 1e+20, 1e+21], "seebeck_coefficient_microvolt_per_K": {"300 K": [636, 438, 244, 69], "600 K": [710, 511, 314, 128], "900 K": [755, 557, 359, 170]}, "seebeck_coefficient_with_scattering_by_density_of_states_microvolt_per_K": {"300 K": [587, 390, 206, 49], "600 K": [672, 474, 278, 92], "900 K": [715, 516, 319, 129]}, "seebeck_coefficient_by_axis_microvolt_per_K": {"best conducting": {"300 K": [643, 445, 250, 70], "600 K": [713, 515, 317, 129], "900 K": [757, 559, 361, 171]}, "second": {"300 K": [630, 432, 238, 68], "600 K": [705, 507, 310, 126], "900 K": [751, 552, 355, 165]}, "third": {"300 K": [589, 391, 198, 63], "600 K": [690, 493, 299, 147], "900 K": [768, 570, 375, 204]}}, "conductivity_over_relaxation_time_1e18_per_ohm_m_s": {"300 K": [0.013, 0.13, 1.3, 11], "600 K": [0.011, 0.11, 1.1, 10], "900 K": [0.01, 0.1, 1.0, 9.4]}, "conductivity_over_relaxation_time_by_axis_1e18_per_ohm_m_s": {"best conducting": {"300 K": [0.022, 0.22, 2.2, 21], "600 K": [0.021, 0.21, 2.1, 19], "900 K": [0.019, 0.19, 1.9, 17]}, "second": {"300 K": [0.015, 0.15, 1.4, 12], "600 K": [0.013, 0.13, 1.3, 11], "900 K": [0.011, 0.11, 1.1, 10]}, "third": {"300 K": [0.0013, 0.013, 0.12, 0.66], "600 K": [0.0009, 0.0089, 0.086, 0.7], "900 K": [0.00079, 0.0079, 0.078, 0.73]}}, "fermi_level_below_the_valence_band_top_eV": {"300 K": [-0.13, -0.07, 0.0, 0.11], "600 K": [-0.31, -0.19, -0.06, 0.1], "900 K": [-0.51, -0.33, -0.15, 0.06]}, "conductivity_mass_in_electron_masses": {"300 K": [2.2, 2.2, 2.3, 2.5], "600 K": [2.5, 2.5, 2.5, 2.7], "900 K": [2.8, 2.8, 2.8, 3.0]}, "seebeck_mass_in_electron_masses": {"300 K": [3.0, 3.0, 3.0, 2.4], "600 K": [2.7, 2.7, 2.6, 2.5], "900 K": [2.5, 2.5, 2.5, 2.4]}, "highest_power_factor_over_relaxation_time_1e10_W_per_m_K2_s": {"300 K": 8.9, "600 K": 18, "900 K": 27}, "doping_at_that_power_factor_per_cm3": {"300 K": 3e+20, "600 K": 6e+20, "900 K": 1e+21}, "seebeck_coefficient_at_that_power_factor_microvolt_per_K": {"300 K": 163, "600 K": 165, "900 K": 170}, "gap_of_these_bands_eV": 4.85}, "structure": {"cell": {"a": 7.09, "b": 5.079, "c": 6.546, "beta": 105.24}, "sites": [["Bi", "2a", 0, 0, 0], ["B", "2b", 0, 0.7148, 0.5], ["B", "4c", 0.2485, 0.5587, 0.3051], ["O", "4c", 0.0928, 0.8897, 0.6829], ["O", "4c", 0.1478, 0.5491, 0.4519], ["O", "4c", 0.2084, 0.7034, 0.1227]], "relaxed_in": "r²SCAN", "starting_structure": "a measured one from the Crystallography Open Database"}, "ground_state": {"method": "r²SCAN", "program": "dft", "energy_above_hull_meV_per_atom": 12, "magnetic_order": "none"}, "notes_on_the_results": {"notes": ["The bands are r²SCAN's, corrected by a fit to HSE06's own levels at 65 k-points. Near the edges the fit misses a point that is left out of it by about 2 meV, on average.", "The bands have a gap of 4.85 eV, against a gap of 4.00 eV in r²SCAN with spin–orbit coupling.", "Within 0.3 eV of their top, the valence bands have maxima at a point near k = (0.92, 0, −0.42) (one valley, in one spin–orbit branch). Here k is in the reciprocal axes of the conventional cell. Valleys with a barrier of under 15 meV between them count as one. Where the coupling parts the spins, a valley that is named for a point may lie beside it.", "The values without an axis are for grains of all orientations side by side. In so low a symmetry the axes are the conductivity's principal ones, which are found anew at each doping and temperature. It can conduct under 5% as well along the third as it does at best, so the coefficient there is of little use.", "The highest power factor is sought among the dopings of 10¹⁷ to 10²¹ per cm³ that give the coefficient the carriers' own sign, and leave the Fermi level within 0.5 eV of the gap. At 900 K it is still rising at one of those limits.", "The remaining notes are on the crystal's structure and ground state.", "The crystal lies 12 meV per atom above another structure of this formula, one from the Materials Project in space group Pca2_1.", "Without spin–orbit coupling, a wide gap in r²SCAN of an oxide of Bi is typically within about 10% of the measured edge of absorption."]}, "run_times": {"this_property": ["r²SCAN+SOC single point with band energies, 7 runs (10 atoms, 96 k-points): from 6 s (bands at 3 k-points) to 18 s (bands at 125 k-points) on 16 vCPUs (AMD EPYC), summing to 77 s.", "Gaussian-process model of a hybrid's correction to the bands, 3 runs: 3 to 4 s each on 4 vCPUs (AMD EPYC), summing to 10 s.", "HSE06+SOC single point with band energies, 2 runs (10 atoms, 48 k-points, light settings): 39 s (bands at 20 k-points) and 58 s (bands at 28 k-points) on 16 vCPUs (AMD EPYC).", "BoltzTraP2, band interpolation and Boltzmann transport (10 atoms, 10 bands, 336 irreducible k-points): 13 s on 4 vCPUs (AMD EPYC).", "BoltzTraP2, band interpolation and search for valleys (10 atoms, 10 bands, 336 irreducible k-points): 7 s on 4 vCPUs (AMD EPYC).", "Together these used 48 vCPU-minutes."]}}